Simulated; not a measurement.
{"formula": "Cs4Zn3F10", "space_group": "Cmce", "property": "Bader charges", "method": {"name": "r²SCAN, with Bader's analysis of the density", "program": "our DFT code", "known_error": "In our tests on over 100 crystals, our DFT code's and VASP's mean charges of an element differed by 0.01 e in the median, and by about 0.3 e at most, in perchlorates, where our DFT code's match a calculation with all the electrons."}, "notes": ["A Bader charge is not an oxidation state: in a salt it's usually smaller, and in an alloy it also counts how the atoms share the space.", "Our own script averages the atoms' charges, and gives any maximum of the density on a bond between two like atoms of a non-metal or metalloid to those atoms.", "The remaining notes are on the crystal's structure and ground state.", "The gap of a halide in r²SCAN is typically 25 to 35% too narrow, by our tests."], "values": {"mean_charges_e": {"Cs": 0.92, "Zn": 1.48, "F": -0.81}, "mean_basin_volumes_Å3": {"Cs": 33.7, "Zn": 8.6, "F": 14.8}}, "structure": {"cell": {"a": 6.199, "b": 14.524, "c": 13.796}, "sites": [["Cs", "8f", 0, 0.0446, 0.3612], ["Cs", "8f", 0, 0.2442, 0.1091], ["Zn", "4a", 0, 0, 0], ["Zn", "8f", 0, 0.1208, 0.8444], ["F", "8e", 0.25, 0.3873, 0.25], ["F", "8f", 0, 0.0247, 0.145], ["F", "8f", 0, 0.2467, 0.352], ["F", "16g", 0.2143, 0.0995, 0.9626]], "relaxed_in": "r²SCAN", "starting_structure": "a measured one from the Crystallography Open Database"}, "ground_state": {"method": "r²SCAN", "program": "our DFT code", "energy_above_hull_meV_per_atom": 0, "magnetic_order": "none"}, "run_times": {"this_property": ["Our DFT code, r²SCAN single point with Bader charges (34 atoms, 80 k-points): 22 s on 16 vCPUs (AMD EPYC)."]}}